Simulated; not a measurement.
{"formula": "NaAuS", "space_group": "Ccce", "property": "band gap", "method": {"name": "HSE06, without phonons or spin–orbit coupling, but for the values that name the coupling", "program": "dft", "known_error": "In our tests on 150 semiconductors to which it gave 1 to 4 eV, HSE06 missed the measured gap by 0.3 eV on average, and was up to about 1 eV too narrow in ionic ones."}, "notes": ["HSE06's band edges were sought on its k-mesh, at points where the ground state's bands lie at or near their edges, and where its own levels pointed to a narrower gap. So a place that symmetry doesn't fix is usually taken from those bands, and is only rough.", "The change that spin–orbit coupling makes to the gap is from HSE06 made self-consistent with it.", "In our tests on 16 gaps under 4 eV, HSE06 with the coupling was 0.2 eV narrower than measured on average, and it can be 1 eV narrower in an ionic crystal.", "Coordinates of k are in the reciprocal axes of the conventional cell."], "structure": {"origin_choice": 2, "cell": {"a": 14.696, "b": 21.18, "c": 7.095}, "sites": [["Na", "8e", 0.247, 0.25, 0.25], ["Na", "8f", 0, 0.1369, 0.25], ["Na", "16i", 0.188, 0.065, 0.0859], ["Au", "8d", 0, 0, 0], ["Au", "8g", 0, 0.25, 0.5291], ["Au", "16i", 0.1223, 0.1268, 0.7199], ["S", "16i", 0.1293, 0.0607, 0.4609], ["S", "16i", 0.1295, 0.1878, 0.9912]], "relaxed_in": "r²SCAN", "starting_structure": "a calculated one from the Materials Project"}, "values": {"band_gap_eV": 3.16, "gap_type": "indirect", "valence_top_at": "near k = (0, 1, 0.42)", "conduction_bottom_at": "Γ", "least_direct_gap_eV": 3.3, "least_direct_gap_at": "Γ", "band_gap_with_spin_orbit_eV": 3.11, "least_direct_gap_with_spin_orbit_eV": 3.18}, "ground_state": {"method": "r²SCAN", "program": "dft", "energy_above_hull_meV_per_atom": 0, "band_gap_eV": 2.51, "band_gap_with_spin_orbit_eV": 2.46, "magnetic_order": "none"}, "run_times": {"this_property": ["HSE06 single point with band energies (48 atoms, 9 k-points, bands at 1 k-point): 28 s on 32 vCPUs (AMD EPYC).", "HSE06+SOC single point with band energies (48 atoms, 9 k-points, bands at 1 k-point): 3.9 min on 32 vCPUs (AMD EPYC).", "Together these used 2.3 vCPU-hours."]}}